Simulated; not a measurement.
{"material": "amorphous SiO₂/largely crystalline HfO₂ with an oxide layer of 50% Ce and 50% Nb", "family": "dipole layers between amorphous silica and largely crystalline hafnia", "design": {"dopant": "Nb", "codopant": "Ce", "share": 50}, "added_cations_1e14_per_cm2": {"Ce": 3.63, "Nb": 3.63}, "method": "Learned potentials made this structure. NEP89 quenched the two films, and PET-MAD relaxed them, and then, with every mass set to 25 u, melted the middle of the stack at 5000 K, held it at 3200 K for 4.5 ps, cooled it to 1400 K in 9 ps and then to 100 K, and relaxed it. r²SCAN at 500 eV (PAW, Γ point, dipole correction) then relaxed it for up to 12 steps, towards 0.12 eV/Å. Atoms tagged 0 stayed where the potentials put them, and those tagged 2 moved as one body. The undoped stacks' and crystalline oxides' values were calculated beforehand in the DFT code, with the same PAW files. A threshold shift is the vacuum step of a blank, which is the same stack with a layer of HfO₂, less this stack's.", "check_against_measurements": "This method missed its check: for six elements, differences between mean shifts were 0.32 V off, where 0.25 was allowed and predicting no change gives 0.44. That supports a large change's direction, and not its size. The other quantities are unchecked. No measured shift was compared for Ce. No measured shift was compared for Nb.", "limits": "There is no silicon channel, gate metal or fixed charge, and the layer was put at the interface by hand. The potentials have no explicit long-range electrostatics. PET-MAD's energies favour large dipoles more than r²SCAN's do, so it probably exaggerates differences between layers. The slab's free faces can set its gap. The melt's height is fixed by an assumed volume for each oxide, which the added thickness mostly repeats.", "note": "This is one small glass. Its step scatters from glass to glass by 0.6 to 1.2 V, depending on the layer, so only the mean of many is a prediction. A state's shares are as the DFT code divides it among the atoms, and another division would give other shares.", "zero_of_the_shifts": "The blank only adds HfO₂ to HfO₂, which should shift nothing, yet its vacuum step lies 0.26 ± 0.05 V from that of the stack with no layer, for an unknown cause. So the zero of these shifts is unsure by about that much, and those from the blank were mostly more negative than the measured ones.", "threshold_shift_of_all_cells_V": {"mean": -0.477, "standard_error": 0.052, "cells": 123, "mean_from_the_stack_with_no_layer": -0.204}, "r2SCAN": {"vacuum_step_hafnia_less_silica_eV": -2.561, "slab_gap_eV": 1.43, "highest_filled_state_shares": {"Si": 0.02, "O": 0.93, "Hf": 0.02, "Nb": 0.01, "Ce": 0.02}, "lowest_empty_state_shares": {"Si": 0.0, "O": 0.04, "Hf": 0.0, "Nb": 0.0, "Ce": 0.96}, "threshold_shift_V": 0.867, "largest_force_left_eV_per_angstrom": 0.067, "dopants": {"Ce": {"effective_coordination_number": 4.95, "oxygen_bond_angstrom": 2.241, "share_of_its_oxygens_on_Si": 0.42, "share_of_its_oxygens_on_Hf": 0.47}, "Nb": {"effective_coordination_number": 4.91, "oxygen_bond_angstrom": 1.938, "share_of_its_oxygens_on_Si": 0.27, "share_of_its_oxygens_on_Hf": 0.64}}, "Si_O_Si_bridges": 38, "oxygens_on_one_Si": 20, "O_O_bonds": 0}, "structure_from_the_learned_potentials": {"cell_angstrom": [10.5, 10.5, 30.0], "elements": "Si O O O O O Si O O O O O Si Si O Si O O O Si O O O Si O Si Si Si O O Si Si O Si Si Si O O O Si Si O Si O O Si O O O O O Si O Si O O O O Si O Si O Si O O O O O O O O O O O O O O O Hf Hf O O O O O Hf Hf Hf Hf O O O O O O O Hf O Hf Hf O Hf O Hf Hf O O O O O Hf O O O O O O Hf O O O Hf O O Hf Hf O Hf O O Hf O Hf Hf O Hf O O O O O O Hf Hf O O O Nb O O O Nb Ce Ce O O Ce O O O Ce O Nb O O O O Nb O O", "tags": "11011111001111111000010010000111011000100000100000101010101000101110011111122212122121211121221121222221222111211212211212111112221221221112221111111111111111111111111111", "positions_angstrom": [[0.191, 2.114, 12.0], [1.334, 5.857, 13.095], [5.498, 1.942, 8.026], [5.087, 10.157, 10.915], [9.437, 2.42, 13.005], [5.27, 7.884, 12.259], [2.517, 6.789, 9.672], [10.065, 9.242, 14.443], [8.62, 5.064, 6.927], [3.021, 6.167, 8.233], [0.359, 5.081, 15.302], [1.25, 3.368, 11.983], [4.991, 8.537, 10.806], [6.92, 9.81, 15.331], [8.858, 2.403, 15.548], [10.108, 5.727, 16.645], [5.388, 4.87, 12.663], [2.45, 4.68, 6.024], [6.457, 4.384, 8.256], [3.416, 8.642, 6.488], [3.221, 0.674, 7.666], [8.282, 5.892, 9.447], [1.993, 8.897, 7.284], [6.089, 3.212, 7.204], [3.095, 5.002, 15.007], [8.752, 9.887, 7.549], [2.376, 6.126, 6.718], [6.188, 8.374, 8.039], [5.011, 3.895, 6.201], [3.752, 1.657, 10.146], [1.102, 4.974, 11.734], [4.675, 1.144, 11.406], [9.232, 0.253, 6.249], [8.518, 5.561, 11.013], [1.734, 5.786, 14.691], [0.744, 7.982, 7.81], [3.233, 3.182, 8.019], [9.786, 8.64, 7.721], [1.114, 7.578, 9.346], [7.53, 5.58, 8.043], [8.826, 3.444, 6.828], [0.48, 1.343, 7.867], [0.002, 1.269, 6.307], [3.533, 9.895, 5.457], [2.187, 5.559, 10.676], [3.462, 3.5, 6.42], [7.404, 2.807, 6.357], [4.726, 8.61, 7.421], [8.807, 0.345, 8.868], [3.287, 2.171, 5.513], [2.434, 9.921, 15.01], [3.953, 1.818, 8.568], [0.216, 0.786, 15.894], [2.821, 0.724, 6.06], [8.88, 4.689, 16.827], [9.991, 2.781, 5.9], [0.596, 0.765, 12.852], [9.069, 2.975, 8.37], [6.433, 3.634, 12.336], [6.768, 6.92, 7.621], [9.789, 1.638, 8.927], [0.836, 6.633, 6.88], [2.134, 8.956, 19.844], [7.237, 9.408, 7.375], [3.589, 7.854, 10.267], [10.308, 1.831, 10.44], [10.095, 5.201, 11.21], [3.229, 7.18, 5.807], [1.272, 0.677, 5.546], [7.594, 4.276, 11.386], [6.97, 3.173, 13.769], [6.109, 8.295, 9.647], [5.936, 5.412, 16.133], [8.694, 5.418, 20.917], [9.08, 2.052, 20.93], [10.045, 5.368, 24.493], [1.988, 5.374, 24.533], [7.556, 3.626, 22.725], [9.86, 0.134, 20.224], [0.84, 0.119, 24.113], [4.953, 0.292, 18.858], [10.082, 3.618, 22.536], [1.989, 8.868, 24.533], [3.957, 0.854, 12.824], [4.789, 5.38, 24.474], [2.837, 1.428, 18.736], [3.42, 8.873, 22.998], [0.415, 3.344, 20.566], [7.361, 3.911, 15.536], [6.266, 8.746, 20.497], [4.791, 1.879, 24.476], [1.058, 9.733, 20.722], [10.082, 7.12, 22.537], [4.83, 7.125, 22.516], [0.744, 1.57, 19.454], [0.741, 5.382, 20.6], [8.673, 5.376, 23.021], [4.514, 7.623, 15.778], [8.672, 1.876, 23.02], [0.84, 7.121, 24.115], [7.558, 7.128, 22.725], [6.08, 0.128, 24.108], [4.789, 8.877, 24.472], [3.579, 3.426, 16.345], [0.841, 3.62, 24.115], [2.302, 0.12, 22.715], [4.829, 3.623, 22.52], [6.253, 2.318, 20.612], [7.663, 0.166, 19.757], [3.685, 5.507, 20.838], [6.082, 3.627, 24.108], [6.086, 4.91, 19.911], [4.48, 2.791, 18.43], [7.229, 5.378, 24.537], [3.667, 1.684, 20.801], [2.304, 3.623, 22.718], [10.045, 8.876, 24.492], [7.784, 8.878, 18.79], [9.669, 7.246, 16.242], [1.991, 1.869, 24.532], [9.649, 9.753, 18.394], [6.082, 7.128, 24.105], [5.566, 2.884, 16.009], [7.356, 2.604, 18.036], [5.818, 1.315, 17.322], [5.078, 7.146, 20.293], [8.926, 7.112, 18.87], [3.421, 1.872, 23.001], [7.232, 1.879, 24.543], [7.554, 0.129, 22.726], [4.501, 3.593, 20.322], [7.229, 8.879, 24.538], [3.42, 5.375, 23.0], [5.798, 0.295, 20.607], [2.301, 7.123, 22.713], [8.672, 8.878, 23.019], [3.731, 7.17, 18.798], [3.584, 5.108, 17.601], [2.349, 3.621, 19.748], [4.828, 0.126, 22.519], [10.049, 1.87, 24.489], [10.08, 0.116, 22.534], [2.234, 5.692, 19.122], [7.65, 3.533, 19.796], [5.515, 0.15, 15.295], [5.787, 2.318, 11.589], [7.927, 0.198, 14.401], [9.873, 6.862, 20.394], [9.027, 8.673, 20.847], [2.848, 2.368, 14.735], [1.281, 7.546, 19.573], [9.68, 0.92, 14.289], [5.59, 6.57, 13.89], [0.825, 9.03, 16.231], [2.358, 9.868, 18.494], [1.858, 2.726, 17.326], [10.159, 2.593, 17.246], [1.69, 7.3, 15.298], [9.645, 3.702, 19.118], [7.148, 9.966, 16.986], [9.06, 7.29, 13.984], [3.774, 1.188, 16.77], [4.909, 6.581, 17.179], [8.274, 6.844, 12.0], [7.056, 8.307, 14.745], [0.729, 5.585, 17.794], [7.782, 5.665, 14.409], [3.632, 0.727, 14.71], [3.502, 8.708, 20.792], [6.215, 7.37, 18.365]]}, "structure_after_r2SCAN": {"cell_angstrom": [10.5, 10.5, 30.0], "elements": "Si O O O O O Si O O O O O Si Si O Si O O O Si O O O Si O Si Si Si O O Si Si O Si Si Si O O O Si Si O Si O O Si O O O O O Si O Si O O O O Si O Si O Si O O O O O O O O O O O O O O O Hf Hf O O O O O Hf Hf Hf Hf O O O O O O O Hf O Hf Hf O Hf O Hf Hf O O O O O Hf O O O O O O Hf O O O Hf O O Hf Hf O Hf O O Hf O Hf Hf O Hf O O O O O O Hf Hf O O O Nb O O O Nb Ce Ce O O Ce O O O Ce O Nb O O O O Nb O O", "tags": "11011111001111111000010010000111011000100000100000101010101000101110011111122212122121211121221121222221222111211212211212111112221221221112221111111111111111111111111111", "positions_angstrom": [[0.233, 2.142, 11.965], [1.234, 5.894, 13.006], [5.498, 1.942, 8.026], [5.102, 10.158, 10.845], [9.509, 2.494, 12.999], [5.249, 7.89, 12.202], [2.52, 6.801, 9.652], [9.996, 9.276, 14.365], [8.62, 5.064, 6.927], [3.021, 6.167, 8.233], [0.358, 5.019, 15.212], [1.332, 3.363, 11.964], [4.981, 8.546, 10.748], [6.851, 9.81, 15.112], [8.774, 2.359, 15.449], [10.036, 5.732, 16.481], [5.394, 4.833, 12.435], [2.45, 4.68, 6.024], [6.457, 4.384, 8.256], [3.416, 8.642, 6.488], [3.221, 0.674, 7.666], [8.327, 5.912, 9.401], [1.993, 8.897, 7.284], [6.089, 3.212, 7.204], [3.097, 5.042, 14.792], [8.752, 9.887, 7.549], [2.376, 6.126, 6.718], [6.188, 8.374, 8.039], [5.011, 3.895, 6.201], [3.715, 1.662, 10.138], [1.133, 4.952, 11.662], [4.69, 1.136, 11.332], [9.232, 0.253, 6.249], [8.58, 5.489, 10.922], [1.689, 5.793, 14.577], [0.744, 7.982, 7.81], [3.233, 3.182, 8.019], [9.786, 8.64, 7.721], [1.106, 7.568, 9.349], [7.53, 5.58, 8.043], [8.826, 3.444, 6.828], [0.48, 1.343, 7.867], [0.002, 1.269, 6.307], [3.533, 9.895, 5.457], [2.252, 5.568, 10.672], [3.462, 3.5, 6.42], [7.404, 2.807, 6.357], [4.726, 8.61, 7.421], [8.807, 0.345, 8.868], [3.287, 2.171, 5.513], [2.346, 9.888, 14.864], [3.953, 1.818, 8.568], [0.191, 0.817, 15.767], [2.821, 0.724, 6.06], [8.794, 4.719, 16.638], [9.991, 2.781, 5.9], [0.566, 0.744, 12.772], [9.069, 2.975, 8.37], [6.458, 3.601, 12.184], [6.768, 6.92, 7.621], [9.789, 1.638, 8.927], [0.836, 6.633, 6.88], [2.031, 8.967, 19.612], [7.237, 9.408, 7.375], [3.576, 7.89, 10.228], [10.314, 1.863, 10.429], [10.145, 5.106, 11.078], [3.229, 7.18, 5.807], [1.272, 0.677, 5.546], [7.658, 4.208, 11.274], [6.962, 3.176, 13.639], [6.13, 8.272, 9.645], [5.786, 5.324, 16.001], [8.59, 5.434, 20.664], [8.981, 2.066, 20.678], [9.937, 5.389, 24.241], [1.88, 5.395, 24.28], [7.448, 3.647, 22.472], [9.77, 0.158, 19.97], [0.732, 0.139, 23.861], [4.858, 0.294, 18.651], [9.974, 3.638, 22.284], [1.881, 8.888, 24.28], [3.945, 0.86, 12.732], [4.681, 5.401, 24.222], [2.768, 1.445, 18.532], [3.312, 8.893, 22.746], [0.328, 3.367, 20.345], [7.277, 3.881, 15.418], [6.172, 8.778, 20.278], [4.683, 1.9, 24.224], [0.954, 9.737, 20.489], [9.974, 7.141, 22.284], [4.723, 7.145, 22.264], [0.662, 1.584, 19.214], [0.654, 5.398, 20.407], [8.565, 5.396, 22.768], [4.477, 7.611, 15.58], [8.564, 1.896, 22.768], [0.732, 7.141, 23.863], [7.45, 7.148, 22.473], [5.973, 0.149, 23.856], [4.682, 8.898, 24.22], [3.558, 3.451, 16.142], [0.733, 3.64, 23.863], [2.194, 0.141, 22.462], [4.722, 3.644, 22.267], [6.172, 2.346, 20.366], [7.574, 0.194, 19.476], [3.6, 5.532, 20.6], [5.974, 3.648, 23.855], [5.991, 4.938, 19.656], [4.406, 2.804, 18.197], [7.122, 5.398, 24.285], [3.58, 1.702, 20.56], [2.196, 3.644, 22.465], [9.937, 8.897, 24.24], [7.696, 8.881, 18.561], [9.608, 7.242, 16.065], [1.884, 1.89, 24.28], [9.591, 9.74, 18.154], [5.974, 7.148, 23.852], [5.476, 2.801, 15.759], [7.225, 2.691, 17.767], [5.753, 1.286, 17.118], [4.993, 7.175, 20.07], [8.852, 7.117, 18.63], [3.313, 1.893, 22.748], [7.124, 1.9, 24.29], [7.446, 0.15, 22.474], [4.423, 3.619, 20.077], [7.122, 8.9, 24.286], [3.312, 5.396, 22.748], [5.725, 0.324, 20.381], [2.193, 7.144, 22.461], [8.564, 8.899, 22.766], [3.648, 7.199, 18.577], [3.466, 5.125, 17.408], [2.265, 3.634, 19.533], [4.721, 0.146, 22.267], [9.942, 1.89, 24.236], [9.972, 0.137, 22.281], [2.159, 5.705, 18.922], [7.564, 3.567, 19.542], [5.429, 0.106, 15.12], [5.842, 2.265, 11.471], [7.858, 0.205, 14.187], [9.79, 6.87, 20.154], [8.923, 8.691, 20.588], [2.748, 2.372, 14.586], [1.191, 7.562, 19.316], [9.631, 0.909, 14.169], [5.491, 6.487, 13.74], [0.751, 9.055, 16.144], [2.257, 9.875, 18.262], [1.832, 2.757, 17.121], [10.179, 2.662, 17.02], [1.639, 7.269, 15.248], [9.565, 3.715, 18.898], [7.107, 9.962, 16.763], [8.963, 7.31, 13.85], [3.7, 1.168, 16.59], [4.815, 6.586, 16.996], [8.324, 6.772, 11.906], [6.996, 8.304, 14.546], [0.606, 5.575, 17.663], [7.647, 5.682, 14.309], [3.532, 0.717, 14.58], [3.391, 8.724, 20.555], [6.14, 7.39, 18.148]]}, "run_times": ["melt and quench of 2 cells with the learned potential PET-MAD, 64 runs (170 atoms): 2,594 to 6,460 s each on 4 vCPUs (AMD EPYC, Intel Xeon).", "r²SCAN relaxation, 128 runs (170 atoms): 470 to 13,228 s each on 16 vCPUs (AMD EPYC, Intel Xeon).", "HSE06 single point, 4 runs (170 atoms): 803 to 1,091 s each on 16 vCPUs (AMD EPYC)."]}